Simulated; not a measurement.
{"formula": "IrPd2Al8", "space_group": "C2/m", "property": "optical response and colour of a metal", "method": {"name": "r²SCAN", "program": "dft", "known_error": "In our tests on 21 metals, its reflectance near 633 nm missed the measured one by 4 percentage points in the median, but by 19 to 28 in copper, TiN and AuAl₂, and in an earlier test by 38 in VN."}, "notes": ["The spectrum is that of independent particles, without local fields or spin–orbit coupling. The free electrons' damping isn't calculated, but taken as 0.1 eV. The transitions between bands are smeared by 0.1 eV, and their lifetimes, which would smooth peaks and dips, are left out.", "A reflectance is a flat surface's at normal incidence, and the colour is that of its mirror reflection in daylight. They and ε are means over polarisations. The film is free-standing and has that mean ε, and the sunlight is AM1.5G. The sphere is far smaller than the wavelength, and a value for a range is a mean over photon energy.", "The lowest plasmon is taken as the first energy at which ε₁ rises through zero with an ε₂ under 2, or under 5 if that zero is sharp. The strongest peak of energy loss can lie far higher. Over 8 eV ε₁ often grazes zero, so the plasmon can be many eV wide, and another zero could have counted. Its energy hasn't been tested against measurement."], "structure": {"cell": {"a": 17.002, "b": 4.31, "c": 4.963, "beta": 107.09}, "sites": [["Ir", "2a", 0, 0, 0], ["Pd", "4i", 0.3157, 0, 0.4063], ["Al", "4i", 0.0834, 0, 0.6642], ["Al", "4i", 0.152, 0, 0.2481], ["Al", "4i", 0.2549, 0, 0.8436], ["Al", "4i", 0.4655, 0, 0.7234]], "relaxed_in": "r²SCAN", "starting_structure": "a calculated one from the Alexandria database"}, "values": {"unscreened_plasma_energy_of_free_electrons_eV": 4.57, "least_unscreened_plasma_energy_over_polarisations_eV": 3.84, "polarisation_of_plasmon_and_onset": "in the direction in which the crystal conducts best", "lowest_plasmon_eV": 17.49, "interband_onset_eV": null, "reflectance_percent": {"450 nm": 53, "550 nm": 54, "633 nm": 58, "650 nm": 58}, "permittivity_at_633_nm": {"ε1": -0.69, "ε2": 23}, "interband_ε2": {"0.5 eV": 65, "0.75 eV": 42, "1 eV": 30, "1.25 eV": 22, "1.5 eV": 24, "2 eV": 23, "3 eV": 17, "5 eV": 7.7}, "plasmonic_quality_−ε1/ε2_at_633_nm": 0.03, "colour_CIELAB": {"L*": 79, "a*": 2, "b*": 1, "C*": 2}, "sunlight_absorbed_by_an_opaque_piece_percent": 40, "daylight_through_a_10_nm_film_percent": 22, "width_of_hyperbolic_range_eV": 0.0, "absorption_of_a_small_sphere_in_water_um2_per_um3": {"400 to 700 nm": 14, "700 to 1350 nm": 5.1}, "mean_interband_ε2_from_800_to_2500_nm": 34}, "ground_state": {"method": "r²SCAN", "program": "dft", "energy_above_hull_meV_per_atom": 69, "magnetic_order": "none"}, "notes_on_the_results": {"notes": ["The free electrons' plasma energy is 4.57 eV (5.6 along b, 4.1 at 38° from a and 3.8 at 20° from c). The plasmon is given for light polarised in the direction in which the crystal conducts best. With the transitions between bands, the lowest plasmon lies at 17.49 eV, where that polarisation's ε₁ rises through zero and ε₂, with the free electrons' part, is 0.53.", "For light polarised in the direction in which the crystal conducts best, the ε₂ of the transitions between bands is already over 1 at 0.3 eV, the lowest energy that is looked at, so no onset is given. A clear window, in which it stays under 1 just above the plasmon, is looked for only where the plasmon lies under 5 eV.", "At 633 nm, by axis, ε is −5.5 + 19i along b, −2.2 + 21i at 34° from a and 5.7 + 30i at 17° from c. Depending on the polarisation, the reflectance runs from 57 to 59%, a contrast of 2 points.", "The absorption of a small sphere of it in water has no strong, clear peak between 0.5 and 5 eV, but rises to 68 μm² per μm³ by 5 eV. The sphere's plasmon needs ε₁ near −3.5 and a small ε₂.", "From 0.81 eV to 2.57 eV, ε₁ is negative for one polarisation and positive for another, and that is the widest of several such stretches. But to count as hyperbolic it has to be larger in size than ε₂ in both, and no such range is 0.05 eV wide. Within that stretch it comes nearest at 1.40 eV, where ε is −8.5 + 21i along b and 9.6 + 24i at 31° from a."]}, "run_times": {"this_property": ["r²SCAN single point with independent-particle optics (11 atoms, 405 k-points, 108 bands, k·p interpolation between the k-points): 36 s on 16 vCPUs (Intel Xeon)."]}}